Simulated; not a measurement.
{"formula": "C20H39N5O7", "space_group": "P1", "property": "spin–orbit splittings at the band edges", "method": {"name": "r²SCAN with spin–orbit coupling", "program": "dft", "known_error": "In our tests on 11 semiconductors with no atom heavier than tellurium, r²SCAN's split-off energies were typically 5% under the measured ones (in Carrier and Wei, arXiv:cond-mat/0403409), while its gaps are usually too narrow, and its spin splittings have had only one test against measurement (Sakano et al., arXiv:1205.3005)."}, "notes": ["The bands, and so the gap, were made self-consistent with spin–orbit coupling, with no atom moved.", "Coordinates of k are in the reciprocal axes of the conventional cell.", "The remaining notes are on the crystal's structure and ground state.", "In a crystal of molecules, the gap in r²SCAN+rVV10 was typically 35 to 45% narrower than by G₀W₀ in our tests."], "structure": {"cell": {"a": 5.729, "b": 6.677, "c": 15.087, "alpha": 98.5, "beta": 93.67, "gamma": 95.67}, "sites": [["C", "1a", 0, 0, 0], ["C", "1a", 0.0175, 0.0143, 0.6445], ["C", "1a", 0.0768, 0.6648, 0.8071], ["C", "1a", 0.0438, 0.2592, 0.1321], ["C", "1a", 0.1726, 0.042, 0.8285], ["C", "1a", 0.2037, 0.6947, 0.5272], ["C", "1a", 0.1341, 0.4695, 0.1138], ["C", "1a", 0.2952, 0.5132, 0.3789], ["C", "1a", 0.3292, 0.7824, 0.6191], ["C", "1a", 0.3525, 0.0191, 0.7577], ["C", "1a", 0.4614, 0.9605, 0.2845], ["C", "1a", 0.4938, 0.2216, 0.7527], ["C", "1a", 0.7017, 0.7241, 0.9184], ["C", "1a", 0.6953, 0.0831, 0.3189], ["C", "1a", 0.6859, 0.2258, 0.0257], ["C", "1a", 0.8181, 0.0116, 0.4006], ["C", "1a", 0.8662, 0.9118, 0.9092], ["C", "1a", 0.8981, 0.8923, 0.2013], ["C", "1a", 0.8991, 0.2673, 0.2145], ["C", "1a", 0.9938, 0.5415, 0.5352], ["H", "1a", 0.0499, 0.4152, 0.5667], ["H", "1a", -0.021, -0.0085, 0.5721], ["H", "1a", -0.0682, 0.5933, 0.7584], ["H", "1a", 0.0508, 0.9042, 0.1628], ["H", "1a", -0.0097, 0.5595, 0.1018], ["H", "1a", 0.1482, 0.8152, 0.4915], ["H", "1a", 0.1921, 0.3666, 0.3773], ["H", "1a", 0.1928, 0.1733, 0.1423], ["H", "1a", 0.2391, 0.6638, 0.7738], ["H", "1a", 0.1875, 0.619, 0.3521], ["H", "1a", 0.2335, 0.454, 0.0542], ["H", "1a", 0.2479, 0.5527, 0.1708], ["H", "1a", 0.271, 0.1595, 0.4896], ["H", "1a", 0.3301, -0.018, 0.333], ["H", "1a", 0.3806, 0.335, 0.7363], ["H", "1a", 0.447, 0.4942, 0.3395], ["H", "1a", 0.4401, 0.4784, 0.5038], ["H", "1a", 0.3979, 0.01, 0.2224], ["H", "1a", 0.4729, 0.9109, 0.7746], ["H", "1a", 0.4814, 0.7986, 0.2693], ["H", "1a", 0.5226, 0.7083, 0.4715], ["H", "1a", 0.5921, 0.281, 0.817], ["H", "1a", 0.5286, 0.1246, 0.5057], ["H", "1a", 0.6159, 0.2002, 0.7005], ["H", "1a", 0.5405, 0.1058, 0.007], ["H", "1a", 0.5621, 0.7686, 0.9609], ["H", "1a", 0.6191, 0.6493, 0.8532], ["H", "1a", 0.6367, 0.3289, 0.0828], ["H", "1a", 0.6668, 0.2413, 0.342], ["H", "1a", 0.7109, 0.3118, 0.9701], ["H", "1a", 0.7646, 0.0273, 0.8867], ["H", "1a", 0.7968, 0.615, 0.9492], ["H", "1a", 0.7476, 0.8186, 0.1555], ["H", "1a", 0.9298, 0.794, 0.2513], ["H", "1a", 0.8662, 0.6151, 0.5758], ["H", "1a", 0.867, 0.9442, 0.6742], ["H", "1a", 0.9063, 0.4805, 0.4689], ["H", "1a", 1.0927, 0.5733, 0.8609], ["H", "1a", 1.0402, 0.1778, 0.6689], ["O", "1a", 0.0367, 0.0493, 0.4128], ["O", "1a", 0.146, 0.2113, 0.8693], ["O", "1a", 0.1847, 0.9344, 0.0226], ["O", "1a", 0.4173, 0.2216, 0.5243], ["O", "1a", 0.5096, 0.713, 0.6445], ["O", "1a", 0.6882, 0.9285, 0.4527], ["O", "1a", 0.8318, 0.4292, 0.249], ["N", "1a", 0.0399, 0.8727, 0.8433], ["N", "1a", 0.2319, 0.93, 0.6701], ["N", "1a", 0.3836, 0.5972, 0.4731], ["N", "1a", 0.8499, 0.09, 0.2461], ["N", "1a", 0.9017, 0.1446, 0.0533]], "relaxed_in": "r²SCAN+rVV10", "starting_structure": "a measured one from the Crystallography Open Database"}, "values": {"r²SCAN_gap_without_the_coupling_eV": 4.8, "r²SCAN_gap_with_the_coupling_eV": 4.8, "valence_top_at": "zone-boundary point k = (0, 0.5, −0.5)", "conduction_bottom_at": "zone-boundary point k = (0, 0.5, −0.5)", "valence_spin_splitting_meV": 0, "valence_spin_splitting_coefficient_α_eV_Å": "under 0.05", "conduction_spin_splitting_meV": 0, "conduction_spin_splitting_coefficient_α_eV_Å": "under 0.05"}, "ground_state": {"method": "r²SCAN+rVV10", "program": "dft", "energy_above_hull_meV_per_atom": 129, "magnetic_order": "none"}, "notes_on_the_results": {"notes": ["Without the coupling, the conduction edge at the zone-boundary point k = (0, 0.5, −0.5) has three levels within 189 meV. With it, the second pair of levels there lies 122 meV higher than the first, and the third 189 meV higher. The closest fit to one threefold level has a split-off energy of 2.4 meV. That doesn't count as a value, since unrelated levels can fit so small an energy by chance.", "Without the coupling, the valence edge isn't a threefold level that lies clear of the other bands, so it gets no split-off energy.", "Spins at the valence edge: the band's two branches lie within 1 meV of each other. Near the zone-boundary point k = (0, 0.5, −0.5) they have no splitting that is linear in k, or one with a coefficient under 0.05 eV Å.", "Spins at the conduction edge: the band's two branches lie within 1 meV of each other. Near the zone-boundary point k = (0, 0.5, −0.5) they have no splitting that is linear in k, or one with a coefficient under 0.05 eV Å.", "The remaining notes are on the crystal's structure and ground state.", "Its volume ends 7% smaller than in the measured structure from which it began. The calculation leaves out thermal and zero-point expansion."]}, "run_times": {"this_property": ["r²SCAN single point, 2 runs (71 atoms): 12 s (18 k-points) and 40 s (72 k-points) on 16 vCPUs (AMD EPYC).", "r²SCAN single point with band energies, 2 runs (71 atoms, 18 k-points): 28 s (bands at 31 k-points) and 50 s (bands at 82 k-points) on 16 vCPUs (AMD EPYC).", "r²SCAN+SOC single point with band energies (71 atoms, 18 k-points, with a search for the band edges over many further k-points): 1.8 min on 16 vCPUs (AMD EPYC).", "Together these used 63 vCPU-minutes."]}}